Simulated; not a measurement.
{"formula": "MgB4", "space_group": "Pnma", "property": "relaxed structure and ground state", "method": {"name": "r²SCAN-L", "program": "VASP 6.6.1", "in_general": "The crystal is relaxed with density functional theory in VASP, a plane-wave PAW code, using r²SCAN-L, a meta-GGA functional that takes the density's Laplacian in place of the orbitals' kinetic energy, with spin. DFT starts from a learned potential's guess (PET-MAD or PET-OMat) where that lies near the starting structure, and from the starting structure too where the guess goes far. A few collinear magnetic orders are tried wherever a moment survives, and the relaxation keeps the starting symmetry unless such an order lowers it. All this is at 0 K, for perfectly ordered crystals, without zero-point energy, spin–orbit coupling, a Hubbard U or long-range dispersion forces. VASP gives the energies, forces and stresses, and our own optimiser moves the atoms and the cell, with the stress corrected for the finite cutoff. With moments it converges badly in VASP at these settings. In our tests on 16 small magnets a tenth of its runs failed, and only four crystals had a result after four or more hours on 16 CPUs. Four elements that it doesn't take here converged in it to energies that seem too low by over 0.1 eV per atom, and a compound could do the same.", "caveats": ["In our tests this functional took one or more elements, which it isn't run on, to energies that seem too low by over 0.1 eV per atom. A compound could do the same."]}, "structure": {"cell": {"a": 5.514, "b": 4.384, "c": 7.328}, "sites": [["Mg", "4c", 0.0348, 0.25, 0.1389], ["B", "4c", 0.0484, 0.25, 0.6496], ["B", "4c", 0.2186, 0.25, 0.8501], ["B", "8d", 0.1336, 0.0582, 0.4378]], "relaxed_in": "r²SCAN-L", "starting_structure": "a measured one from the Crystallography Open Database", "before_relaxation": {"space_group": "Pnma", "cell": {"a": 5.464, "b": 4.428, "c": 7.472}, "sites": [["Mg", "4c", 0.051, 0.25, 0.136], ["B", "4c", 0.059, 0.25, 0.646], ["B", "4c", 0.225, 0.25, 0.843], ["B", "8d", 0.13, 0.058, 0.434]]}}, "values": {"volume_Å3_per_atom": 8.86, "density_g_per_cm3": 2.53, "formation_energy_eV_per_atom": -0.161, "band_gap_eV": 0.38, "least_direct_gap_eV": 0.71, "magnetic_order": "none"}, "measured": ["Measured at an unlisted temperature: a = 5.464 Å, b = 4.428 Å and c = 7.472 Å (Comptes Rendus Hebdomadaires des Seances de l'Academie des Sciences, Serie C, Sciences Chimiques 275, 41, 1972; COD 1511477). The relaxed volume is 2.0% smaller. In the measured cell, the relaxed fractional coordinates put every atom within 0.10 Å of its measured place."], "notes_on_the_results": {"notes": ["Relaxed MgB₄: space group Pnma, 20 atoms in the primitive cell, 8.86 Å³ per atom, 2.53 g/cm³", "Neighbours: Mg has 11 B at 2.35 to 2.72 Å [2 more B at 3.01 Å]. B1 has 6 B at 1.74 to 1.83 Å and 2 Mg at 2.72 Å. B2 has 4 B (2 at 1.70, 1 at 1.74 and 1 at 1.82 Å) and 3 Mg (1 at 2.35 and 2 at 2.60 Å). B3 has 5 B at 1.68 to 1.83 Å and 3 Mg (1 at 2.41, 1 at 2.43 and 1 at 2.71 Å). The shortest Mg–Mg distance is 3.02 Å.", "Formation energy: −0.161 eV per atom, from hcp Mg (space group P6_3/mmc) and α-rhombohedral B (space group R-3m).", "Magnetism: no moments survive from a start with parallel spins.", "Band gap (r²SCAN-L): 0.38 eV, indirect, from Γ to a point near k = (0.29, 0, 0.47). The least direct gap is 0.71 eV, at a point near k = (0, 0, 0.07). Here k is in the reciprocal axes of the conventional cell."]}, "run_times": {"this_calculation": ["VASP, r²SCAN-L single point, 2 runs (20 atoms): 3.6 min (36 k-points, spin-polarised, light settings) and 4.9 min (120 k-points) on 4 vCPUs (AMD EPYC).", "The learned potential PET-OMat, finite-difference Hessian to precondition DFT's relaxation (20 atoms): 11 s on 4 vCPUs (Intel Xeon).", "VASP, r²SCAN-L relaxation (20 atoms, 72 k-points, 5 steps): 3.1 min on 16 vCPUs (AMD EPYC).", "VASP, r²SCAN-L single point with band energies (20 atoms, 120 k-points, bands at 181 k-points): 5.4 min on 16 vCPUs (Intel Xeon).", "Together these used 2.8 vCPU-hours."]}}